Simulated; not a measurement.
{"material": "Y(0001) on Ta₂O₅(111) (B-type pentoxide structure)", "family": "metal films on ceramics with which they would react", "design": {"metal": "Y(0001)", "substrate": "Ta2O5(111)"}, "interface": "Y(0001) on Ta₂O₅(111) (B-type pentoxide structure)", "metal_structure": "hcp", "model": "A clean film on a clean face, at 0 K. It is strained to a common cell with at least six of its atoms to a layer, and never to a smaller one or a multiple of that, even where the two lattices match, so it usually meets the face at many different sites. The work of adhesion is the work to part them, or twice the metal's surface energy if that is less. The contact angle follows from it by the Young–Dupré equation.", "method": "r²SCAN+rVV10 with PAW at 450 eV, in the DFT code. The learned potential PET-MAD searched for the face's reconstruction and the film's placing, and DFT relaxed the lowest that it found, with the ceramic's lower half held and the film's outer layers rigid. There is no dipole correction. Each material's crystal and surface energy, and an insulator's band edges, were calculated once beforehand, and aren't among this design's timed runs.", "check_against_measurements": {"summary": "This method failed its check. On 45 pairs that would react, changes in the work of adhesion were 1.3 J/m² from those of liquid drops, mostly read at second hand, where 0.45 was allowed and predicting none gives 0.94. Under half of the large changes had the right sign. The drops' works were divided by 0.78, for temperature. A real drop lies on the products of its reaction, while this film lies on the unreacted crystal. The angle was not scored, and the height and any barrier are unchecked.", "properties": {}}, "warnings": ["To fit the cell, the film is strained by over 7% in one direction, far more than a thick film would hold. The work to part is that strained film's, while the metal's surface energy, which sets the contact angle and caps the work of adhesion, is the unstrained one.", "A barrier below about 1 eV may be no barrier at all, since r²SCAN's Fermi level stops near its own conduction edge, which lies up to 0.8 eV below HSE06's.", "There is no Hubbard U, and no spin unless the metal is a magnet, so electrons that pass to the oxide's cations are poorly described."], "work_of_adhesion_J_per_m2": 2.42, "work_to_part_J_per_m2": 2.77, "work_to_part_before_sides_relax_J_per_m2": 6.26, "work_to_part_by_PET_MAD_J_per_m2": 2.25, "given_back_as_sides_relax_J_per_m2": {"film": 0.28, "ceramic": 3.21}, "contact_angle_degrees": 0, "metal_surface_energy_J_per_m2": 1.21, "ceramic_surface_energy_mean_of_both_faces_J_per_m2": 1.17, "first_layer_above_highest_ceramic_atom_angstrom": 0.62, "first_layer_to_nearest_ceramic_atom": {"Y–O": {"least_angstrom": 2.13, "mean_angstrom": 2.22, "film_atoms": 9, "film_atoms_near_the_least": 9, "near_means_within_angstrom": 0.35}, "Y–Ta": {"least_angstrom": 3.09, "mean_angstrom": 3.3, "film_atoms": 9, "film_atoms_near_the_least": 7, "near_means_within_angstrom": 0.35}}, "in_the_top_angstrom_of_a_cell_of_the_bare_face": "5 O and 2 Ta", "area_angstrom2": 100.1, "film_principal_strains": [0.0465, -0.0868], "angle_as_laid_between_film_shortest_in_plane_bond_and_face_shortest_repeat_degrees": 12.3, "k_mesh": [3, 3, 1], "electron_barrier_with_HSE06_edges_eV": 0.39, "ceramic_HSE06_gap_on_its_mesh_eV": 4.79, "barrier_range_over_the_middle_atoms_eV": 0.84, "barrier_definition": "The bulk's HSE06 conduction edge, lined up on the electrostatic potential at the slab's middle atoms, less the slab's r²SCAN+rVV10 Fermi level. The range is the span of those atoms' line-ups. That span is between single sites of a thin, relaxed slab, and isn't the mean's error. In 173 test designs the innermost atoms alone moved the mean by at most about 0.25 eV.", "bulk_HSE06_and_r2SCAN_edges_seconds_on_16_CPUs": 100, "crystals": ["Ta₂O₅ is indexed in C2/c, with a = 12.782 Å, b = 4.846 Å, c = 5.512 Å, β = 104.2°, as DFT relaxed it. It started from the Crystallography Open Database's entry 1528678, of Nb2O5, which PET-MAD relaxed first."], "structure_relaxed_by_PET_MAD": {"cell_angstrom": [[6.382, 7.325, 0.0], [-7.287, 7.325, 0.0], [0.0, 0.0, 30.654]], "elements": ["O", "O", "O", "O", "O", "O", "Ta", "Ta", "O", "O", "Ta", "Ta", "O", "O", "O", "O", "Ta", "Ta", "O", "O", "Ta", "Ta", "O", "O", "O", "O", "O", "O", "O", "O", "O", "O", "O", "O", "Ta", "Ta", "O", "O", "Ta", "Ta", "O", "O", "O", "O", "Ta", "Ta", "O", "O", "Ta", "Ta", "O", "O", "O", "O", "O", "O", "O", "O", "O", "O", "O", "O", "Ta", "Ta", "O", "O", "Ta", "Ta", "O", "O", "O", "O", "Ta", "Ta", "O", "O", "Ta", "Ta", "O", "O", "O", "O", "O", "O", "Y", "Y", "Y", "Y", "Y", "Y", "Y", "Y", "Y", "Y", "Y", "Y", "Y", "Y", "Y", "Y", "Y", "Y", "Y", "Y", "Y", "Y", "Y", "Y", "Y", "Y", "Y", "Y", "Y", "Y", "Y", "Y", "Y", "Y", "Y", "Y"], "positions_angstrom": [[-4.645, 8.37, 5.5], [2.19, 8.37, 5.5], [0.061, 6.979, 5.936], [-6.774, 6.979, 5.936], [0.587, 2.85, 6.247], [0.134, 10.175, 6.247], [-4.797, 9.995, 6.421], [2.038, 9.995, 6.421], [-2.813, 10.106, 6.409], [-2.36, 2.781, 6.409], [2.071, 6.576, 6.381], [-4.764, 6.576, 6.381], [2.413, 4.797, 5.952], [-4.421, 4.797, 5.952], [-1.481, 12.278, 7.202], [-1.029, 4.953, 7.202], [-1.327, 10.454, 7.468], [-0.874, 3.128, 7.468], [3.934, 6.97, 7.013], [-2.901, 6.97, 7.013], [5.79, 6.835, 7.433], [-1.045, 6.835, 7.433], [1.188, 6.394, 7.989], [-5.647, 6.394, 7.989], [-4.906, 9.376, 8.139], [1.929, 9.376, 8.139], [-0.65, 8.605, 8.318], [-0.198, 1.28, 8.318], [0.588, 3.772, 9.036], [0.135, 11.097, 9.036], [-2.442, 10.436, 9.109], [-1.99, 3.111, 9.109], [-1.509, 13.452, 9.492], [-1.056, 6.126, 9.492], [1.007, 5.528, 9.813], [0.554, 12.854, 9.813], [2.915, 5.445, 9.83], [-3.92, 5.445, 9.83], [1.219, 1.891, 9.84], [0.767, 9.217, 9.84], [-5.733, 7.46, 10.263], [1.102, 7.46, 10.263], [-2.856, 8.036, 10.404], [3.978, 8.036, 10.404], [4.299, 6.28, 10.812], [-2.497, 6.283, 10.776], [-4.655, 9.989, 10.908], [2.144, 10.057, 10.84], [-2.742, 9.932, 10.841], [-2.343, 2.599, 10.827], [-0.681, 9.435, 11.148], [-0.23, 2.14, 11.186], [0.654, 4.927, 11.614], [0.351, 12.356, 11.654], [-2.353, 11.716, 11.664], [-2.036, 4.457, 11.723], [5.758, 6.85, 12.302], [-1.109, 6.832, 12.348], [3.176, 6.312, 12.444], [-3.88, 6.707, 12.454], [-2.648, 9.063, 12.818], [4.114, 9.257, 12.751], [-0.56, 8.604, 13.046], [-0.237, 1.277, 13.104], [-6.24, 8.298, 14.611], [1.316, 8.561, 13.248], [-0.975, 12.344, 13.039], [-0.59, 4.91, 13.093], [-0.32, 3.18, 13.874], [-0.593, 10.544, 13.558], [-4.613, 10.456, 13.98], [2.234, 10.798, 14.484], [-4.396, 8.366, 13.523], [2.962, 8.902, 14.31], [0.903, 5.588, 14.186], [0.228, 12.772, 14.548], [2.756, 4.974, 13.742], [-4.078, 5.422, 13.918], [-2.6, 12.396, 14.32], [-2.101, 5.395, 14.432], [-0.678, 8.426, 14.955], [4.9, 8.106, 14.729], [-3.812, 8.486, 15.541], [2.51, 7.453, 15.583], [0.214, 20.397, 16.392], [-1.219, 16.867, 16.083], [3.646, 21.014, 16.122], [-2.986, 21.944, 16.042], [-3.829, 18.788, 16.443], [1.441, 23.274, 17.466], [-4.782, 25.129, 16.273], [-6.28, 21.552, 16.153], [-0.857, 25.268, 15.714], [-0.632, 22.248, 19.546], [-1.728, 19.06, 19.303], [3.66, 23.211, 19.534], [-2.724, 24.779, 19.185], [-4.157, 21.525, 19.47], [0.906, 25.663, 19.595], [2.064, 20.009, 19.383], [-6.535, 24.002, 19.334], [-1.508, 28.002, 19.272], [-0.006, 20.266, 22.312], [-1.323, 17.01, 22.312], [3.741, 21.08, 22.312], [-2.435, 22.708, 22.312], [-3.752, 19.452, 22.312], [1.312, 23.522, 22.312], [-4.864, 25.15, 22.312], [-6.182, 21.894, 22.312], [-1.117, 25.963, 22.312], [-0.376, 22.165, 25.154], [-1.694, 18.909, 25.154], [3.37, 22.979, 25.154], [-2.806, 24.607, 25.154], [-4.123, 21.351, 25.154], [0.941, 25.421, 25.154], [2.053, 19.723, 25.154], [-6.552, 23.793, 25.154], [-1.488, 27.863, 25.154]]}, "structure_relaxed_by_DFT": {"cell_angstrom": [[6.382, 7.325, 0.0], [-7.287, 7.325, 0.0], [0.0, 0.0, 30.654]], "elements": ["O", "O", "O", "O", "O", "O", "Ta", "Ta", "O", "O", "Ta", "Ta", "O", "O", "O", "O", "Ta", "Ta", "O", "O", "Ta", "Ta", "O", "O", "O", "O", "O", "O", "O", "O", "O", "O", "O", "O", "Ta", "Ta", "O", "O", "Ta", "Ta", "O", "O", "O", "O", "Ta", "Ta", "O", "O", "Ta", "Ta", "O", "O", "O", "O", "O", "O", "O", "O", "O", "O", "O", "O", "Ta", "Ta", "O", "O", "Ta", "Ta", "O", "O", "O", "O", "Ta", "Ta", "O", "O", "Ta", "Ta", "O", "O", "O", "O", "O", "O", "Y", "Y", "Y", "Y", "Y", "Y", "Y", "Y", "Y", "Y", "Y", "Y", "Y", "Y", "Y", "Y", "Y", "Y", "Y", "Y", "Y", "Y", "Y", "Y", "Y", "Y", "Y", "Y", "Y", "Y", "Y", "Y", "Y", "Y", "Y", "Y"], "positions_angstrom": [[-4.645, 8.37, 5.5], [2.19, 8.37, 5.5], [0.061, 6.979, 5.936], [-6.774, 6.979, 5.936], [0.587, 2.85, 6.247], [0.134, 10.175, 6.247], [-4.797, 9.995, 6.421], [2.038, 9.995, 6.421], [-2.813, 10.106, 6.409], [-2.36, 2.781, 6.409], [2.071, 6.576, 6.381], [-4.764, 6.576, 6.381], [2.413, 4.797, 5.952], [-4.421, 4.797, 5.952], [-1.481, 12.278, 7.202], [-1.029, 4.953, 7.202], [-1.327, 10.454, 7.468], [-0.874, 3.128, 7.468], [3.934, 6.97, 7.013], [-2.901, 6.97, 7.013], [5.79, 6.835, 7.433], [-1.045, 6.835, 7.433], [1.188, 6.394, 7.989], [-5.647, 6.394, 7.989], [-4.906, 9.376, 8.139], [1.929, 9.376, 8.139], [-0.65, 8.605, 8.318], [-0.198, 1.28, 8.318], [0.588, 3.772, 9.036], [0.135, 11.097, 9.036], [-2.442, 10.436, 9.109], [-1.99, 3.111, 9.109], [-1.509, 13.452, 9.492], [-1.056, 6.126, 9.492], [1.007, 5.528, 9.813], [0.554, 12.854, 9.813], [2.915, 5.445, 9.83], [-3.92, 5.445, 9.83], [1.219, 1.891, 9.84], [0.767, 9.217, 9.84], [-5.733, 7.46, 10.263], [1.102, 7.46, 10.263], [-2.856, 8.036, 10.404], [3.978, 8.036, 10.404], [4.3, 6.294, 10.797], [-2.492, 6.28, 10.786], [-4.651, 9.945, 10.911], [2.13, 10.089, 10.816], [-2.73, 9.894, 10.848], [-2.353, 2.624, 10.821], [-0.666, 9.461, 11.127], [-0.268, 2.122, 11.099], [0.891, 4.968, 11.683], [0.44, 12.4, 11.824], [-2.426, 11.73, 11.604], [-1.973, 4.445, 11.65], [5.716, 6.83, 12.312], [-1.14, 6.839, 12.306], [3.168, 6.445, 12.413], [-3.882, 6.797, 12.3], [-2.628, 9.095, 12.76], [4.09, 9.302, 12.699], [-0.625, 8.585, 13.096], [-0.229, 1.322, 13.037], [-6.282, 8.432, 14.543], [1.257, 8.594, 13.149], [-1.193, 12.312, 13.093], [-0.879, 4.986, 13.312], [-0.249, 3.206, 13.638], [-0.694, 10.544, 13.589], [-4.77, 10.444, 13.624], [2.038, 10.823, 14.242], [-4.505, 8.419, 13.334], [2.895, 8.993, 14.191], [0.712, 5.827, 14.037], [-0.182, 12.872, 14.676], [2.368, 4.994, 13.308], [-4.573, 5.394, 13.465], [-2.906, 12.259, 14.208], [-2.643, 5.404, 14.046], [-0.682, 8.306, 14.958], [4.863, 8.22, 14.671], [-3.763, 8.428, 15.249], [2.471, 7.616, 15.536], [0.103, 20.59, 16.177], [-1.321, 17.135, 15.889], [3.618, 21.068, 15.895], [-2.925, 22.601, 16.576], [-3.876, 19.08, 16.004], [1.45, 23.505, 17.362], [-4.808, 25.248, 15.772], [-6.314, 21.656, 16.023], [-0.843, 25.436, 15.717], [-0.811, 23.011, 19.499], [-1.988, 19.918, 19.038], [3.566, 24.06, 19.414], [-2.9, 25.542, 18.802], [-4.45, 22.367, 19.502], [0.706, 26.444, 19.098], [1.944, 20.754, 19.329], [-6.646, 24.883, 18.989], [-1.727, 28.882, 19.16], [-0.192, 21.078, 22.151], [-1.509, 17.822, 22.151], [3.555, 21.892, 22.151], [-2.621, 23.519, 22.151], [-3.938, 20.264, 22.151], [1.126, 24.333, 22.151], [-5.05, 25.961, 22.151], [-6.368, 22.706, 22.151], [-1.303, 26.775, 22.151], [-0.562, 22.977, 24.993], [-1.88, 19.721, 24.993], [3.184, 23.791, 24.993], [-2.991, 25.419, 24.993], [-4.309, 22.163, 24.993], [0.755, 26.232, 24.993], [1.867, 20.535, 24.993], [-6.738, 24.605, 24.993], [-1.674, 28.674, 24.993]]}, "work_of_adhesion_is_capped": "The calculated work to part is larger than the metal's own work of cohesion, so the work of adhesion is the latter. The work to part is the interface's, and a margin of under about 0.1 J/m² doesn't settle which would break first.", "notes_on_the_results": {"warnings": ["The ceramic's top, from which the height is taken, is at its highest O, and 0.38 Å above the bare face's. Of the atoms in its outer 1 Å, 4 of 11 O have risen by 0.24 to 0.90 Å, 5 of 11 O have sunk by 0.22 to 1.08 Å and 3 of 4 Ta have sunk by 0.78 to 0.94 Å. The rest have kept their heights within 0.1 Å.", "Relaxed from where they part, the two sides would give 3.00 J/m². The work to part is less, since a side lies lower when it's relaxed as it was first made.", "The ceramic itself would cleave for less than the work of adhesion, at 2.34 J/m².", "By PET-MAD's energies of known phases, these two would react, by 1.03 eV an atom. This is their contact before any new phase has grown."]}, "run_times": ["search of a film's placings with PET-MAD (120 atoms): 148 s on 16 vCPUs (AMD EPYC).", "r²SCAN+rVV10 relaxation of a slab, 6 runs (36 to 120 atoms): 42 to 2,985 s each on 16 vCPUs (AMD EPYC, Intel Xeon).", "r²SCAN+rVV10 levels of a slab (120 atoms): 66 s on 16 vCPUs (AMD EPYC)."]}